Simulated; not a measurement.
{"formula": "C5H5NICl", "space_group": "P2_1/m", "property": "relaxed structure and formation energy", "method": {"name": "r²SCAN+rVV10", "program": "dft", "known_error": "On molecular and organic crystals with hydrogen in our tests, none with a Hubbard U, it put 14 formation energies 0.1 eV per atom below their measured enthalpies, and made volumes 5% too small, on average. Its competing phases and elements may have used any of our builds. Put on one zero, their energies agreed within 0.13 meV per atom in nine of ten, but about one magnetic run in fifty ended in another state."}, "notes": ["The values with spin–orbit coupling rest on a further run, with no atom moved. All the others leave it out.", "The hull is built from a list of measured and predicted phases of these elements, in the same method. Most of those were relaxed by a learned potential and then loosely by DFT, which in a few left the potential's cell as it was.", "The formation energy leaves out zero-point energy, which matters with so much hydrogen, and in our tests those of compounds rich in N–H bonds lay 0.06 to 0.19 eV per atom below their measured enthalpies.", "The cohesive energy is relative to free atoms, and not to free molecules.", "An organic compound can lie far above the hull and still keep, since its bonds change only over high barriers.", "A label such as C1 counts that element's sites, in the structure's order.", "The formation energy is relative to graphite, H₂ molecules, N₂ molecules, solid I₂ and Cl₂ molecules.", "In a crystal of molecules, the gap in r²SCAN+rVV10 was typically 35 to 45% narrower than by G₀W₀ in our tests.", "With spin–orbit coupling a gap in r²SCAN+rVV10 is usually too narrow, so it needn't be nearer the real one than the gap without."], "structure": {"cell": {"a": 6.862, "b": 6.346, "c": 8.473, "beta": 102.84}, "sites": [["C", "2e", 0.0245, 0.25, 0.4434], ["C", "2e", 0.0438, 0.25, 0.167], ["C", "2e", 0.1409, 0.25, 0.328], ["C", "2e", 0.7288, 0.25, 0.2342], ["C", "2e", 0.8173, 0.25, 0.3971], ["H", "2e", 0.1002, 0.25, 0.5704], ["H", "2e", 0.3023, 0.25, 0.3626], ["H", "2e", 0.5696, 0.25, 0.1846], ["H", "2e", 0.7251, 0.25, 0.4858], ["H", "2e", 0.7691, 0.25, 0.0025], ["N", "2e", 0.8431, 0.25, 0.1249], ["I", "2e", 0.5308, 0.25, 0.7524], ["Cl", "2e", 0.1671, 0.25, 0.0127]], "relaxed_in": "r²SCAN+rVV10", "before_relaxation": {"source": "a measured one from the Crystallography Open Database", "space_group": "P2_1/m", "cell": {"a": 6.927, "b": 6.625, "c": 8.512, "beta": 103.19}, "sites": [["C", "2e", 0.0246, 0.25, 0.4367], ["C", "2e", 0.0405, 0.25, 0.1641], ["C", "2e", 0.1354, 0.25, 0.3222], ["C", "2e", 0.7331, 0.25, 0.231], ["C", "2e", 0.8207, 0.25, 0.3919], ["H", "2e", 0.0877, 0.25, 0.5456], ["H", "2e", 0.2732, 0.25, 0.3525], ["H", "2e", 0.5955, 0.25, 0.1976], ["H", "2e", 0.7447, 0.25, 0.469], ["H", "2e", 0.7866, 0.25, 0.0197], ["N", "2e", 0.844, 0.25, 0.1205], ["I", "2e", 0.5357, 0.25, 0.7491], ["Cl", "2e", 0.1627, 0.25, 0.0095]]}}, "values": {"formation_energy_eV_per_atom": -0.097, "energy_above_hull_meV_per_atom": 253, "cohesive_energy_eV_per_atom": 4.54, "band_gap_eV": 2.38, "gap_is_direct": false, "least_direct_gap_eV": 2.4, "density_g_per_cm3": 2.23, "volume_Å3_per_atom": 13.84, "magnetic_order": "none", "formation_energy_with_spin_orbit_eV_per_atom": -0.095, "band_gap_with_spin_orbit_eV": 2.17, "least_direct_gap_with_spin_orbit_eV": 2.2, "dimensions_of_bonding": 0, "is_polar": false, "nearest_neighbours_Å": {"H–N": 1.05, "C–H": 1.08, "C–N": 1.34, "C–Cl": 1.71, "H–I": 2.37}, "neighbours": {"C1, C3 and C5": "1 H at 1.08 to 1.09 Å and 2 C at 1.38 to 1.39 Å (C–C–C 118 to 121°)", "C2": "1 N at 1.34 Å, 1 C at 1.38 Å (N–C–C 120°) and 1 Cl at 1.71 Å", "C4": "1 H at 1.08 Å, 1 N at 1.34 Å and 1 C at 1.38 Å (N–C–C 120°)", "H1, H2, H3 and H4": "1 C at 1.08 to 1.09 Å", "H5": "1 N at 1.05 Å, facing 1 I at 2.37 Å (N–H···I 166°)", "N": "1 H at 1.05 Å and 2 C at 1.34 Å (C–N–C 123°)", "I": "1 H at 2.37 Å", "Cl": "1 C at 1.71 Å"}, "lowest_mixture_of_other_formulas": [{"formula": "NH4Cl", "space_group": "P-43m", "share_of_atoms": 0.462, "formation_energy_eV_per_atom": -0.706, "structure_is_from": "the Materials Project"}, {"formula": "C", "share_of_atoms": 0.365}, {"formula": "CH4", "space_group": "I-43m", "share_of_atoms": 0.096, "formation_energy_eV_per_atom": -0.258, "structure_is_from": "the Materials Project"}, {"formula": "I2", "share_of_atoms": 0.077}], "energy_above_that_mixture_meV_per_atom": 253}, "measured": ["Measured at 295 K: a = 6.927 Å, b = 6.625 Å, c = 8.512 Å and β = 103.19° (Awwadi et al., The Journal of Physical Chemistry A, 2007; COD 1516641). The relaxed volume is 5.4% smaller. In the measured cell, the relaxed fractional coordinates put every atom but H within 0.06 Å of its measured place, and every H within 0.22 Å. A measured place of H is often rough, above all where it was found with X-rays, which hardly see H and put it too near the atom that it is bonded to.", "Measured: volume 14.63 Å³/atom (295 K, diffraction)."], "notes_on_the_results": {"notes": ["DFT reaches this structure both by itself and after a learned potential has taken the relaxation's first steps. No distortion of lower symmetry was looked for, except any that an order of spins or orbitals brings, so the crystal may be unstable against one.", "Its volume ends 5% smaller than in the measured structure from which it began. The calculation leaves out thermal and zero-point expansion.", "The strongest bonds, judged by their lengths, form separate C₅H₅NCl groups and single I atoms, and the shortest contact between those is H–I at 2.37 Å. Between atoms other than H it is C–C at 3.35 Å.", "Another structure of this formula, in space group P-1, made of separate C₅H₅NCl and I groups whose atoms are bonded differently, lies 9 meV per atom below the crystal. That structure has a formation energy of −0.106 eV per atom and 13.8 Å³ per atom, and is listed with 26 atoms in its primitive cell. On its own mesh of k-points, that structure's gap is 2.2 eV in r²SCAN+rVV10.", "The relaxed crystal is itself among the listed phases, and the Materials Project or the COD lists a sample in its space group.", "No moments survive from a start with parallel spins.", "The band gap is indirect, from the zone-boundary point k = (0.5, 0, 0) to a point near k = (0, 0.33, 0). The least direct gap lies at the zone-boundary point k = (0.5, 0, 0). Here k is in the reciprocal axes of the conventional cell."]}, "run_times": {"relaxation_and_ground_state": ["The learned potential PET-MAD, first guess at the structure, which DFT may not use (26 atoms): 17 s on 4 vCPUs (AMD EPYC).", "r²SCAN+rVV10 single point, 2 runs (26 atoms, 24 k-points, spin-polarised): 4 s each on 16 vCPUs (AMD EPYC).", "r²SCAN+rVV10 single point (26 atoms, 18 k-points): 14 s on 4 vCPUs (Intel Xeon).", "r²SCAN+rVV10 relaxation, 4 runs (26 atoms): from 9 s (24 k-points, 11 steps) to 13 s (120 k-points, 2 steps) on 16 vCPUs, summing to 42 s.", "r²SCAN+rVV10 single point with band energies, 2 runs (26 atoms, 30 k-points): 13 s (bands at 85 k-points) and 14 s (bands at 34 k-points) on 16 vCPUs (Intel Xeon).", "r²SCAN+rVV10+SOC single point with band energies, 2 runs (26 atoms, 18 k-points): 11 s (bands at 15 k-points) and 21 s (with a search for the band edges over many further k-points) on 16 vCPUs (Intel Xeon).", "Together these used 31 vCPU-minutes."]}}